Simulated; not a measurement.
{"formula": "CuIn2PSe2", "space_group": "I-4m2", "property": "Bader charges", "method": {"name": "r²SCAN+rVV10, with Bader's analysis of the density", "program": "our DFT code", "known_error": "In our tests on over 100 crystals, our DFT code's and VASP's mean charges of an element differed by 0.01 e in the median, and by about 0.3 e at most, in perchlorates, where our DFT code's match a calculation with all the electrons."}, "notes": ["A Bader charge is not an oxidation state: in a salt it's usually smaller, and in an alloy it also counts how the atoms share the space.", "Our own script averages the atoms' charges, and gives any maximum of the density on a bond between two like atoms of a non-metal or metalloid to those atoms.", "The remaining notes are on the crystal's structure and ground state.", "r²SCAN+rVV10 puts Cu's and Ag's filled d levels too high, so such a compound's gap is typically 0.6 to 1.1 eV too narrow, and can close."], "structure": {"cell": {"a": 4.131, "c": 17.335}, "sites": [["Cu", "2a", 0, 0, 0], ["In", "4e", 0, 0, 0.3352], ["P", "2c", 0, 0.5, 0.25], ["Se", "4f", 0, 0.5, 0.5722]], "relaxed_in": "r²SCAN+rVV10", "starting_structure": "a calculated one, made by putting other elements into a structure from the Materials Project or the Crystallography Open Database and relaxing it with the learned potential PET-OMat"}, "values": {"mean_charges_e": {"Cu": 0.41, "In": 1.04, "P": -0.95, "Se": -0.76}, "mean_basin_volumes_Å3": {"Cu": 15.5, "In": 21.2, "P": 29.5, "Se": 30.2}}, "ground_state": {"method": "r²SCAN+rVV10", "program": "our DFT code", "energy_above_hull_meV_per_atom": 12, "magnetic_order": "none"}, "run_times": {"this_property": ["Our DFT code, r²SCAN+rVV10 single point with Bader charges (6 atoms, 243 k-points): 17 s on 4 vCPUs (AMD EPYC)."]}}